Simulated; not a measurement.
{"material": "amorphous SiO₂/largely crystalline HfO₂ with an oxide layer of 50% U and 50% Zr", "family": "dipole layers between amorphous silica and largely crystalline hafnia", "design": {"dopant": "U", "codopant": "Zr", "share": 50}, "added_cations_1e14_per_cm2": {"U": 3.63, "Zr": 3.63}, "method": "Learned potentials made this structure. NEP89 quenched the two films, and PET-MAD relaxed them, and then, with every mass set to 25 u, melted the middle of the stack at 5000 K, held it at 3200 K for 4.5 ps, cooled it to 1400 K in 9 ps and then to 100 K, and relaxed it. r²SCAN at 500 eV (PAW, Γ point, dipole correction) then relaxed it for up to 12 steps, towards 0.12 eV/Å. Atoms tagged 0 stayed where the potentials put them, and those tagged 2 moved as one body. The undoped stacks' and crystalline oxides' values were calculated beforehand in the DFT code, with the same PAW files. A threshold shift is the vacuum step of a blank, which is the same stack with a layer of HfO₂, less this stack's.", "check_against_measurements": "This method missed its check: for six elements, differences between mean shifts were 0.32 V off, where 0.25 was allowed and predicting no change gives 0.44. That supports a large change's direction, and not its size. The other quantities are unchecked. No measured shift was compared for U. No measured shift was compared for Zr.", "limits": "There is no silicon channel, gate metal or fixed charge, and the layer was put at the interface by hand. The potentials have no explicit long-range electrostatics. PET-MAD's energies favour large dipoles more than r²SCAN's do, so it probably exaggerates differences between layers. The slab's free faces can set its gap. The melt's height is fixed by an assumed volume for each oxide, which the added thickness mostly repeats.", "note": "This is one small glass. Its step scatters from glass to glass by 0.6 to 1.2 V, depending on the layer, so only the mean of many is a prediction. A state's shares are as the DFT code divides it among the atoms, and another division would give other shares.", "zero_of_the_shifts": "The blank only adds HfO₂ to HfO₂, which should shift nothing, yet its vacuum step lies 0.26 ± 0.05 V from that of the stack with no layer, for an unknown cause. So the zero of these shifts is unsure by about that much, and those from the blank were mostly more negative than the measured ones. This layer's mean shift is negative from the blank and positive from the stack with no layer, so the calculation doesn't show which way it moves a threshold.", "threshold_shift_of_all_cells_V": {"mean": -0.184, "standard_error": 0.067, "cells": 123, "mean_from_the_stack_with_no_layer": 0.084}, "r2SCAN": {"vacuum_step_hafnia_less_silica_eV": -2.559, "slab_gap_eV": 1.286, "highest_filled_state_shares": {"O": 0.95, "Si": 0.04, "Hf": 0.01, "U": 0.0, "Zr": 0.0}, "lowest_empty_state_shares": {"O": 0.12, "Si": 0.0, "Hf": 0.01, "U": 0.87, "Zr": 0.0}, "threshold_shift_V": 0.941, "largest_force_left_eV_per_angstrom": 0.504, "dopants": {"U": {"effective_coordination_number": 4.52, "oxygen_bond_angstrom": 2.031, "share_of_its_oxygens_on_Si": 0.05, "share_of_its_oxygens_on_Hf": 0.76}, "Zr": {"effective_coordination_number": 5.36, "oxygen_bond_angstrom": 2.074, "share_of_its_oxygens_on_Si": 0.43, "share_of_its_oxygens_on_Hf": 0.48}}, "Si_O_Si_bridges": 41, "oxygens_on_one_Si": 14, "O_O_bonds": 0}, "structure_from_the_learned_potentials": {"cell_angstrom": [10.5, 10.5, 30.0], "elements": "O O O O Si O Si O O O O O Si O O Si Si Si O Si Si O O O Si O Si O O Si O O O Si O O O O O Si Si O O Si O O O O O Si Si O O O O O O Si Si O Si O O O Si Si O O Si O O Si O O Hf Hf O O O O O O O O O Hf Hf O Hf O Hf Hf Hf Hf O O Hf O Hf O O O O O O O O Hf Hf O Hf Hf Hf O O O Hf O O O O O O Hf O Hf O O O O O O Hf Hf O O O Hf O O O O Hf Hf O O O U O O O O O O O O U O Zr Zr O O O Zr O O O Zr O O U U", "tags": "1011000011011110101110010000111011011111000100010111010000001110010100101121121211222112121112222122121112122222112222212112111112122121111222121111111111111111111111111111", "positions_angstrom": [[6.754, 5.13, 12.22], [8.443, 6.073, 7.878], [4.695, 4.326, 11.006], [4.387, 8.813, 9.503], [9.724, 2.888, 8.36], [2.887, 0.908, 8.064], [4.263, 3.494, 7.032], [10.034, 6.24, 5.868], [0.512, 8.882, 10.346], [5.032, 0.094, 14.384], [4.219, 4.968, 6.365], [9.177, 6.079, 10.574], [3.529, 1.819, 9.298], [5.631, 6.542, 10.098], [10.258, 0.394, 18.925], [7.697, 0.242, 5.89], [4.34, 0.543, 12.953], [8.454, 5.959, 6.245], [0.216, 3.528, 11.464], [2.631, 7.014, 12.296], [7.356, 4.529, 13.62], [3.634, 6.554, 8.227], [2.22, 6.694, 6.063], [1.73, 8.368, 12.531], [1.938, 1.7, 6.978], [7.77, 4.581, 5.655], [6.352, 8.117, 6.149], [4.83, 7.526, 6.005], [8.966, 1.667, 12.328], [5.204, 10.001, 10.24], [8.076, 0.369, 14.47], [3.028, 2.708, 6.276], [8.904, 8.786, 8.941], [8.688, 5.304, 9.287], [8.655, 2.882, 7.172], [9.502, 1.922, 9.694], [4.412, 8.897, 17.275], [6.818, 3.045, 14.047], [2.735, 2.29, 10.604], [10.112, 2.069, 11.219], [7.491, 9.409, 8.532], [9.236, 10.458, 5.446], [0.541, 7.594, 7.963], [0.182, 8.574, 11.955], [6.641, 9.567, 5.417], [3.904, 3.24, 8.624], [10.012, 4.357, 8.994], [6.767, 9.801, 9.913], [6.643, 8.289, 7.732], [4.216, 7.2, 9.62], [6.088, 5.1, 10.742], [10.051, 7.256, 12.565], [7.672, 0.173, 7.524], [7.577, 6.779, 18.726], [0.144, 10.117, 7.731], [0.609, 8.67, 5.562], [5.844, 3.1, 6.861], [0.024, 8.908, 8.811], [0.727, 7.261, 6.363], [7.322, 1.73, 5.337], [9.272, 0.463, 13.402], [2.769, 0.143, 13.266], [3.109, 6.959, 10.752], [1.306, 0.767, 5.806], [0.179, 10.134, 6.1], [1.454, 1.112, 13.186], [0.671, 2.4, 7.779], [7.257, 4.557, 9.697], [3.73, 6.478, 6.629], [7.495, 7.1, 5.603], [4.832, 0.955, 9.679], [7.357, 3.101, 6.244], [0.674, 4.239, 15.439], [5.064, 7.303, 19.097], [7.497, 7.174, 24.235], [3.674, 5.49, 18.767], [10.217, 1.732, 16.804], [8.645, 1.924, 24.662], [4.515, 2.091, 12.686], [8.971, 3.676, 22.85], [3.065, 7.049, 15.7], [2.135, 10.143, 18.645], [3.395, 5.42, 24.66], [0.997, 3.671, 22.657], [0.958, 8.924, 24.615], [1.147, 0.238, 20.47], [10.17, 5.351, 12.162], [8.646, 8.922, 24.663], [6.223, 0.138, 20.516], [6.246, 3.676, 22.65], [3.666, 8.926, 19.322], [0.965, 0.155, 17.094], [1.208, 7.124, 20.463], [7.498, 3.674, 24.236], [3.401, 8.928, 24.659], [6.205, 8.926, 24.604], [4.837, 8.926, 23.129], [3.645, 4.548, 13.984], [10.089, 8.925, 23.14], [3.4, 1.925, 24.658], [5.402, 1.216, 16.847], [3.716, 3.674, 22.842], [2.265, 1.981, 20.026], [10.104, 9.007, 17.293], [6.718, 5.499, 14.759], [3.721, 7.175, 22.85], [3.892, 7.21, 13.333], [4.836, 1.926, 23.129], [7.5, 0.173, 24.236], [0.956, 1.926, 24.617], [10.088, 1.925, 23.142], [2.25, 3.673, 24.239], [6.426, 7.112, 20.574], [4.1, 3.288, 16.141], [8.97, 7.177, 22.844], [6.2, 5.425, 24.607], [2.25, 7.174, 24.24], [6.247, 7.173, 22.648], [0.999, 7.177, 22.656], [5.016, 5.482, 20.909], [3.72, 0.177, 22.842], [2.362, 1.659, 16.943], [5.088, 8.905, 21.007], [2.255, 0.174, 24.241], [2.314, 8.944, 20.854], [8.974, 5.363, 19.515], [4.714, 3.607, 18.995], [5.565, 7.876, 15.278], [5.521, 1.959, 21.064], [0.953, 5.429, 24.608], [0.228, 0.714, 14.206], [8.643, 5.427, 24.659], [4.834, 5.424, 23.131], [6.016, 7.619, 17.286], [6.204, 1.927, 24.603], [10.296, 8.964, 20.794], [2.282, 5.23, 20.383], [1.114, 3.539, 20.499], [7.582, 8.87, 20.44], [8.973, 0.174, 22.85], [0.999, 0.173, 22.66], [6.248, 0.174, 22.65], [4.059, 1.866, 18.033], [10.084, 5.428, 23.135], [1.998, 9.565, 15.71], [4.914, 10.017, 11.836], [8.947, 4.624, 13.508], [2.324, 3.648, 15.713], [7.576, 5.459, 20.954], [7.704, 0.794, 19.332], [10.254, 3.8, 18.957], [9.624, 9.659, 12.52], [0.818, 1.031, 11.687], [2.526, 7.248, 18.908], [7.733, 2.344, 16.726], [4.675, 0.279, 19.258], [8.92, 2.131, 18.226], [1.986, 2.579, 13.609], [4.791, 5.844, 14.887], [6.14, 3.808, 20.494], [7.689, 3.67, 19.172], [10.167, 7.0, 19.103], [2.399, 4.54, 17.665], [6.565, 1.481, 15.185], [10.38, 1.913, 21.069], [10.312, 5.402, 21.055], [7.455, 9.095, 17.584], [3.224, 3.577, 12.091], [4.983, 5.859, 17.016], [1.802, 5.586, 12.397], [8.979, 8.907, 18.873], [3.7, 8.786, 15.185]]}, "structure_after_r2SCAN": {"cell_angstrom": [10.5, 10.5, 30.0], "elements": "O O O O Si O Si O O O O O Si O O Si Si Si O Si Si O O O Si O Si O O Si O O O Si O O O O O Si Si O O Si O O O O O Si Si O O O O O O Si Si O Si O O O Si Si O O Si O O Si O O Hf Hf O O O O O O O O O Hf Hf O Hf O Hf Hf Hf Hf O O Hf O Hf O O O O O O O O Hf Hf O Hf Hf Hf O O O Hf O O O O O O Hf O Hf O O O O O O Hf Hf O O O Hf O O O O Hf Hf O O O U O O O O O O O O U O Zr Zr O O O Zr O O O Zr O O U U", "tags": "1011000011011110101110010000111011011111000100010111010000001110010100101121121211222112121112222122121112122222112222212112111112122121111222121111111111111111111111111111", "positions_angstrom": [[6.578, 5.311, 12.285], [8.443, 6.073, 7.878], [4.669, 4.474, 10.856], [4.392, 8.918, 9.374], [9.724, 2.888, 8.36], [2.887, 0.908, 8.064], [4.263, 3.494, 7.032], [10.034, 6.24, 5.868], [0.534, 8.91, 10.358], [5.066, 0.235, 14.228], [4.219, 4.968, 6.365], [9.25, 6.158, 10.541], [3.549, 1.815, 9.266], [5.644, 6.704, 10.095], [10.334, 0.925, 18.35], [7.697, 0.242, 5.89], [4.36, 0.722, 12.833], [8.454, 5.959, 6.245], [0.201, 3.589, 11.404], [2.651, 7.07, 12.14], [7.34, 4.601, 13.561], [3.634, 6.554, 8.227], [2.22, 6.694, 6.063], [1.812, 8.436, 12.559], [1.938, 1.7, 6.978], [7.77, 4.581, 5.655], [6.352, 8.117, 6.149], [4.83, 7.526, 6.005], [8.969, 1.717, 12.326], [5.215, 10.066, 10.163], [8.141, 0.401, 14.462], [3.028, 2.708, 6.276], [8.907, 8.79, 8.963], [8.721, 5.344, 9.288], [8.655, 2.882, 7.172], [9.464, 1.933, 9.689], [4.364, 9.334, 16.682], [6.806, 3.102, 13.898], [2.739, 2.25, 10.576], [10.079, 2.136, 11.188], [7.491, 9.409, 8.532], [9.236, 10.458, 5.446], [0.541, 7.594, 7.963], [0.242, 8.633, 11.966], [6.641, 9.567, 5.417], [3.904, 3.24, 8.624], [10.012, 4.357, 8.994], [6.779, 9.805, 9.924], [6.643, 8.289, 7.732], [4.237, 7.31, 9.532], [6.075, 5.256, 10.73], [10.128, 7.316, 12.594], [7.672, 0.173, 7.524], [7.666, 7.484, 18.189], [0.144, 10.117, 7.731], [0.609, 8.67, 5.562], [5.844, 3.1, 6.861], [0.024, 8.908, 8.811], [0.727, 7.261, 6.363], [7.322, 1.73, 5.337], [9.316, 0.546, 13.41], [2.78, 0.344, 13.215], [3.073, 7.134, 10.613], [1.306, 0.767, 5.806], [0.179, 10.134, 6.1], [1.475, 1.325, 13.119], [0.671, 2.4, 7.779], [7.282, 4.665, 9.784], [3.73, 6.478, 6.629], [7.495, 7.1, 5.603], [4.909, 1.027, 9.595], [7.357, 3.101, 6.244], [0.661, 4.96, 14.923], [5.14, 8.012, 18.616], [7.599, 7.838, 23.691], [3.756, 6.075, 18.444], [10.443, 2.572, 16.468], [8.747, 2.589, 24.118], [4.517, 2.265, 12.579], [9.073, 4.34, 22.306], [3.016, 7.041, 15.444], [2.186, 10.776, 18.07], [3.496, 6.085, 24.116], [1.099, 4.336, 22.113], [1.06, 9.588, 24.071], [1.221, 0.866, 19.933], [10.208, 5.424, 12.11], [8.748, 9.587, 24.119], [6.27, 0.781, 20.008], [6.348, 4.341, 22.106], [3.718, 9.561, 18.778], [0.961, 0.748, 16.517], [1.262, 7.808, 19.964], [7.599, 4.339, 23.692], [3.502, 9.592, 24.115], [6.306, 9.59, 24.06], [4.938, 9.591, 22.585], [3.65, 4.727, 13.751], [10.19, 9.589, 22.596], [3.502, 2.589, 24.114], [5.312, 1.939, 16.53], [3.818, 4.339, 22.298], [2.412, 2.555, 19.516], [9.951, 9.671, 16.693], [6.835, 5.508, 14.813], [3.823, 7.839, 22.306], [3.951, 7.256, 13.113], [4.938, 2.591, 22.585], [7.602, 0.837, 23.692], [1.058, 2.59, 24.073], [10.19, 2.59, 22.598], [2.352, 4.337, 23.695], [6.506, 7.785, 20.059], [4.01, 4.129, 16.041], [9.071, 7.842, 22.3], [6.302, 6.09, 24.063], [2.352, 7.839, 23.696], [6.349, 7.837, 22.104], [1.101, 7.842, 22.112], [5.111, 6.134, 20.342], [3.822, 0.842, 22.298], [2.441, 2.182, 16.306], [5.177, 9.542, 20.495], [2.357, 0.838, 23.697], [2.407, 9.615, 20.324], [9.051, 6.06, 18.979], [4.776, 4.206, 18.632], [5.512, 8.032, 14.858], [5.612, 2.601, 20.539], [1.054, 6.093, 24.064], [0.294, 0.912, 14.228], [8.744, 6.092, 24.115], [4.936, 6.088, 22.587], [6.074, 8.16, 16.799], [6.306, 2.592, 24.059], [10.384, 9.624, 20.296], [2.411, 5.963, 20.104], [1.325, 4.26, 19.832], [7.683, 9.504, 19.949], [9.075, 0.839, 22.306], [1.1, 0.838, 22.116], [6.35, 0.838, 22.106], [3.923, 2.54, 17.719], [10.186, 6.092, 22.591], [1.966, 9.69, 15.5], [4.823, 10.121, 11.74], [8.91, 4.654, 13.346], [2.224, 4.249, 15.403], [7.668, 6.128, 20.412], [7.872, 1.442, 19.027], [10.307, 4.509, 18.433], [9.758, 9.734, 12.601], [0.795, 1.116, 11.672], [2.592, 7.828, 18.43], [7.896, 2.364, 16.508], [4.702, 0.885, 18.78], [9.103, 2.774, 17.935], [1.937, 2.819, 13.493], [4.92, 5.958, 14.73], [6.267, 4.439, 19.96], [7.761, 4.378, 18.558], [10.221, 7.715, 18.564], [2.341, 4.786, 17.774], [6.56, 1.564, 15.045], [10.48, 2.607, 20.416], [10.404, 6.079, 20.489], [7.315, 9.8, 17.143], [3.204, 3.704, 11.897], [5.128, 6.342, 16.821], [1.836, 5.65, 12.194], [8.969, 9.549, 18.328], [3.53, 8.859, 14.771]]}, "run_times": ["melt and quench of 2 cells with the learned potential PET-MAD, 64 runs (172 atoms): 4,223 to 6,069 s each on 4 vCPUs (AMD EPYC).", "r²SCAN relaxation, 127 runs (172 atoms): 439 to 5,403 s each on 16 vCPUs (AMD EPYC, Intel Xeon).", "HSE06 single point, 4 runs (172 atoms): 706 to 1,193 s each on 16 vCPUs (AMD EPYC, Intel Xeon)."]}